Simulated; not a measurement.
{"formula": "AuTeI", "space_group": "P2_1/c", "property": "each d shell's own U and V, and the gap and moments with them", "method": {"name": "linear response for U and V in r²SCAN, starting from the crystal as relaxed in r²SCAN+rVV10", "program": "dft", "settings": {"element": "Au"}, "run_in": "r²SCAN+U+V", "as_run": ["The DFT code calculated U and V by linear response in r²SCAN, without spin and with no atom moved, and repeated that until they were self-consistent."], "by_quantity": ["band gap: r²SCAN with its own U and V"], "in_general": "U, the repulsion within a d shell, and V, that with the ligands' p shells, come from their occupations' response to shifted levels, self-consistently in r²SCAN, on the ground state's structure and magnetic order. A U belongs to its functional and orbitals, here the 2+ ions'. Gaps missed measured ones by 0.4 eV on average in chlorides, bromides and chalcogenides, and 1 in oxides. MnF₂'s is over 3 eV too narrow. The DFT code calculates the states, their responses and each U and V. Our own scripts take means, gaps and orbitals' shares from its outputs, and the middle of any V that it gives only as a range.", "caveats": ["U and V are calculated, but the orbitals on which they act were chosen here partly for giving gaps nearer to some measured ones, perhaps including this crystal's."]}, "notes": ["The DFT code calculated U and V by linear response in r²SCAN, without spin and with no atom moved, and repeated that until they were self-consistent."], "values": {"mean_U_by_linear_response_in_r²SCAN_in_eV": 7.68, "mean_V_to_the_ligands_by_linear_response_in_r²SCAN_in_eV": 0.09, "band_gap_by_r²SCAN+U+V_in_eV": 0.87, "band_gap_by_r²SCAN+U_with_its_own_U_and_no_V_in_eV": 0.85, "largest_moment_of_an_atom_by_r²SCAN+U+V_in_μB": 0}, "structure": {"cell": {"a": 7.282, "b": 7.672, "c": 7.309, "beta": 105.5}, "sites": [["Au", "4e", 0.0312, 0.1372, 0.2663], ["Te", "4e", 0.1764, 0.634, 0.9862], ["I", "4e", 0.3214, 0.0899, 0.1063]], "relaxed_in": "r²SCAN+rVV10", "starting_structure": "a measured one from the Crystallography Open Database"}, "notes_on_the_results": {"notes": ["U: Au 7.68 eV. V: Au–I 0.10 eV at 2.70 to 3.50 Å; Au–Te 0.03 eV at 2.65 Å and 0.12 eV at 2.70 Å, with 0.10 eV at lengths between.", "With its U, even the emptiest d orbital of Au is 87% filled, so near to a full shell that this U is unsure.", "Raising the d levels of one Au atom drives electrons out of its shell at 0.0745 per eV with the potential held, and at 0.0471 once the other electrons have responded. U is roughly the difference of those two rates' reciprocals.", "Occupations of the natural d orbitals, out of 1: Au, 9.63 electrons, 0.98 × 4, 0.88 of each spin.", "Band gap: U and V give 0.87 eV, the same U alone gives 0.85 eV, and plain r²SCAN gives 1.08 eV. A U lowers any orbital that bonding has more than half filled, even a formally empty one, and so can narrow a gap.", "Within 0.3 eV of the k-mesh's band edges, the valence band is 56% I p, 37% Te p and 3% Au d, and the conduction band 63% Te p, 20% I p and 12% Au d. Here d is counted on the 2+ ions' orbitals."]}, "run_times": {"this_calculation": ["r²SCAN+U+V self-consistent Hubbard parameters by DFPT with ground states and bands (12 atoms, 4 k-points, 6-point q-mesh): 5.5 min on 16 vCPUs (AMD EPYC)."]}}